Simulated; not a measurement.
{"title": "Surface group's replacement, on β-Si₃N₄(10-10) with 4.5 NH₂ and 4.5 NH per nm²: H₂S replaces a surface NH₂ with SH, releasing NH₃", "sort": "surface group's replacement", "process": "Steps of this sort occur in a surface's treatment before or during atomic layer deposition. These molecules and this surface are one of many combinations that were calculated for comparison, and need not be a working process.", "equation": "NH₂* + H₂S → SH* + NH₃", "notation": "A star marks what is bound to the surface.", "surface": "β-Si₃N₄(10-10) with 4.5 NH₂ and 4.5 NH per nm²", "molecules": ["H₂S, hydrogen sulfide", "NH₃, ammonia"], "series": [{"series": "on several surfaces: H₂S replaces a surface NH₂ with SH, releasing NH₃", "what_changes": "the surface", "here": "β-Si₃N₄(10-10) with 4.5 NH₂ and 4.5 NH per nm²"}, {"series": "on β-Si₃N₄(10-10) with 4.5 NH₂ and 4.5 NH per nm²: HY replaces a surface NH₂ with Y, releasing NH₃", "what_changes": "the molecule HY", "here": "H₂S"}], "method": {"slab": "The slab was cut from the bulk crystal, with six planes of Si. Its lowest layers are held at the bulk's places, and their cut bonds are capped with H. Its top was annealed with the learned potential PET-MAD-S 1.6, and r²SCAN+rVV10 then chose among several forms. The cell has r²SCAN+rVV10's own lattice constants. For this record DFT relaxed all but the 48 held atoms of the slab's 120 (Si₃₆N₅₄H₃₀), in a periodic cell of 11.56 by 11.56 Å at 98° (1.32 nm²) that is 22.5 Å high.", "dft": "Plane-wave PAW DFT in our DFT code, with a cutoff of 510 eV (around which the plane waves fade out), the Γ point alone, Gaussian smearing of 0.01 eV and a dipole correction. Each gas is one molecule in a box, at the same cutoff. Structures were converged on r²SCAN+rVV10's own forces, to 0.03 eV/Å unless a doubt says otherwise, by our optimiser, in which a learned potential only chooses the next point. Each energy is then a single point with a search for lower electronic states, magnetic ones included. The values in HSE06-D3(BJ), rev-vdW-DF2, RPBE and ωB97M-V are such single points on r²SCAN+rVV10's structures, and not those methods' own minima or saddles. RPBE has no dispersion term, so can put a state that dispersion binds, as it does a large adsorbed molecule, far too high.", "search": "Paths were searched with the potential PET-MAD (PET-MAD-S 1.6, learned from r²SCAN without spin), with D3(BJ) added. From 2 choices of reacting atoms it relaxed 195 poses with the bonds half made, tried to climb from 9 of them to saddles, and drove the bonds from 20 other starts, and found 14 paths, repeats included. The choices were of these sorts: in place of an NH₂ bonded to one Si, with the molecule's hydrogen going straight to the NH₂; in place of an NH₂ bonded to one Si, with the molecule's proton passed on by an NH₂ bonded to one Si. A second learned potential made 123 further searches for saddles and relaxed 200 poses of the adsorbed gas. The path that is given began as the second potential's proposal. 3 of the lowest paths were then tried in DFT. The record gives one that runs downhill from the gas if there is one, and otherwise the lowest, preferring those without side reactions. Each saddle has a negative curvature in DFT, and was followed down on both sides. A lower path, or another reaction altogether, may exist. Any barrier between the gas and the path's start wasn't searched for in DFT.", "clusters": "A value “on a cluster” is the slab's in ωB97M-V, plus the named method's less ωB97M-V's on H10N4SSi, which is cut from each structure around the reacting atoms, with H on its 6 cut bonds. A gas is its own cluster. Those runs are our DFT code's, all-electron and scalar-relativistic, with the functionals in x2c-TZVPPall with added diffuse functions, and with no counterpoise correction. CCSD(T) is on restricted Hartree–Fock orbitals, with a frozen core and frozen natural orbitals, in x2c-TZVPPall, and MP2 adds the step to x2c-QZVPPall with diffuse functions, without extrapolating. Whatever the cluster leaves out, such as most of a molecule's binding by dispersion, stays the hybrid's. As a test of the cut, the change from r²SCAN+rVV10 to ωB97M-V in the barrier differs by 0.03 eV between cluster and slab, or 3% of that value.", "zero_point_terms": "They are harmonic, from the vibrations of 10 atoms at and around the reacting bonds, with all the others held. Each is for r²SCAN+rVV10's own states, and needn't suit a method whose value is between others.", "warnings": "The optimiser's points go through the program's interface for dynamics, which can warn of a trajectory's energy whenever the search jumps to an unrelated structure. A real change of electronic state at a given structure shows against its single point, and is then listed as a doubt."}, "known_errors": ["This sort of step hasn't been checked against measurements. Where 17 of our saddles' energies from the gas were set against experiments, mostly for small molecules on silicon and metals, r²SCAN+rVV10 was off by 0.38 eV on average (70% of their mean size), and too low in 16. On the same structures the error was 0.30 eV (55%) in rev-vdW-DF2, 0.28 eV (51%) in RPBE.", "In 97 random steps of this kind, searched with one potential, a second search with twice the tries found a path more than 0.1 eV lower, or one with no barrier, in 16, where barriers averaged 0.9 eV. Three slower ones hadn't ended, and neither search can find a mechanism that wasn't among its routes.", "On our structures, mostly of non-metals, VASP's single points repeated 133 of r²SCAN+rVV10's barriers to 0.008 eV on average (1% of their mean size), and 159 reaction energies to 0.012 eV (1%). A finer k-mesh moved such values by under 0.01 eV on average (under 1%), and by 0.17 eV at most.", "Energies are electronic ones, extrapolated to no smearing, with no zero-point, thermal or entropy terms and no spin–orbit coupling. They hold for this slab and coverage, and the slab's size wasn't varied for this case."], "reacting_bonds": {"site_and_mechanism": "in place of an NH₂ bonded to one Si, with the molecule's hydrogen going straight to the NH₂", "bonds_to_form": ["H122–N103", "Si79–S121"], "bonds_to_break": ["S121–H122"], "bonds_free_to_break_or_stay": ["Si79–N103"]}, "outcome": "Two saddles were found on the path.", "values": [{"quantity": "barrier", "definition": "The energy of saddle 2 less that of intermediate 1. It's the path's largest rise from a minimum to a later saddle. In CCSD(T) on a cluster, another of the path's saddles or minima gives a larger value, which is the one given.", "eV": {"r²SCAN+rVV10": 0.98, "CCSD(T) on a cluster": 0.99, "HSE06-D3(BJ)": 0.99, "rev-vdW-DF2": 0.92, "RPBE": 1.05, "ωB97M-V": 0.91}, "agreement": "The slab's 4 methods with dispersion span 0.08 eV, or 8% of r²SCAN+rVV10's value.", "zero_point_term_to_add_eV": {"r²SCAN+rVV10": 0.06}}, {"quantity": "saddle's energy from the gas", "definition": "The energy of saddle 2 less that of the reactants apart. It's negative where the saddle lies below the gas's level.", "eV": {"r²SCAN+rVV10": 0.47, "CCSD(T) on a cluster": 0.61, "HSE06-D3(BJ)": 0.4, "rev-vdW-DF2": 0.44, "RPBE": 1.05, "ωB97M-V": 0.52}, "agreement": "The slab's 4 methods with dispersion agree on the sign, and span 0.12 eV, or 26% of r²SCAN+rVV10's value. RPBE, without dispersion, has the same sign as r²SCAN+rVV10.", "zero_point_term_to_add_eV": {"r²SCAN+rVV10": 0.18}}, {"quantity": "reverse barrier", "definition": "The energy of saddle 2 less that of the path's end. It's the largest such rise on the way back from the path's end.", "eV": {"r²SCAN+rVV10": 0.67, "CCSD(T) on a cluster": 0.7, "HSE06-D3(BJ)": 0.74, "rev-vdW-DF2": 0.64, "RPBE": 0.85, "ωB97M-V": 0.63}, "agreement": "The slab's 4 methods with dispersion span 0.11 eV, or 16% of r²SCAN+rVV10's value.", "zero_point_term_to_add_eV": {"r²SCAN+rVV10": 0.04}}, {"quantity": "adsorption energy", "definition": "The energy of the adsorbed complex less that of the reactants apart. It's negative where the gas binds, before it reacts. Only places near the reacting sites were searched.", "eV": {"r²SCAN+rVV10": -0.44, "CCSD(T) on a cluster": -0.38, "HSE06-D3(BJ)": -0.52, "rev-vdW-DF2": -0.44, "RPBE": 0.01, "ωB97M-V": -0.38}, "agreement": "The slab's 4 methods with dispersion agree on the sign, and span 0.14 eV, or 32% of r²SCAN+rVV10's value.", "zero_point_term_to_add_eV": {"r²SCAN+rVV10": 0.06}}, {"quantity": "reaction energy", "definition": "The energy of the products apart less that of the reactants apart. It's negative where the step releases energy. The surface after was relaxed from this path's end, and may not be in its lowest form.", "eV": {"r²SCAN+rVV10": 0.21, "CCSD(T) on a cluster": 0.27, "HSE06-D3(BJ)": 0.09, "rev-vdW-DF2": 0.19, "RPBE": 0.22, "ωB97M-V": 0.26}, "agreement": "The slab's 4 methods with dispersion agree on the sign, and span 0.17 eV, or 81% of r²SCAN+rVV10's value. RPBE, without dispersion, has the same sign as r²SCAN+rVV10.", "zero_point_term_to_add_eV": {"r²SCAN+rVV10": 0.05}}, {"quantity": "reaction energy to the lowest product found", "definition": "The same equation's energy, to the lowest product of a separate search over sites and conformers, which a learned potential proposed and DFT relaxed. No path to that product was calculated. This case's series take this value. Its route or site, before it relaxed: in place of an NH₂ bonded to one Si, with the molecule's proton passed on by an NH₂ bonded to one Si. In it Si79 is bonded to N67, N65, N69 and S121; N105 is bonded to H122, H112 and Si81; S121 is bonded to H123 and Si79; H122 is bonded to N105.", "eV": {"r²SCAN+rVV10": 0.07, "HSE06-D3(BJ)": -0.03, "rev-vdW-DF2": 0.06, "RPBE": 0.08, "ωB97M-V": 0.19}, "agreement": "The slab's 4 methods with dispersion lie on both sides of zero, and span 0.22 eV. RPBE, without dispersion, has the same sign as r²SCAN+rVV10."}, {"quantity": "reaction energy before anything leaves", "definition": "The energy of the path's end less that of the reactants apart.", "eV": {"r²SCAN+rVV10": -0.2, "CCSD(T) on a cluster": -0.09, "HSE06-D3(BJ)": -0.34, "rev-vdW-DF2": -0.21, "RPBE": 0.19, "ωB97M-V": -0.11}, "agreement": "The slab's 4 methods with dispersion agree on the sign, and span 0.23 eV, or 115% of r²SCAN+rVV10's value. RPBE, without dispersion, has the opposite sign to r²SCAN+rVV10.", "zero_point_term_to_add_eV": {"r²SCAN+rVV10": 0.14}}, {"quantity": "desorption energy of what leaves", "definition": "The energy of the products apart less that of the path's end. It includes the surface's relaxation afterwards, and no barrier to it was searched for.", "eV": {"r²SCAN+rVV10": 0.42, "CCSD(T) on a cluster": 0.37, "HSE06-D3(BJ)": 0.43, "rev-vdW-DF2": 0.4, "RPBE": 0.03, "ωB97M-V": 0.37}, "agreement": "The slab's 4 methods with dispersion agree on the sign, and span 0.06 eV, or 14% of r²SCAN+rVV10's value.", "zero_point_term_to_add_eV": {"r²SCAN+rVV10": -0.08}}], "rate_constants": {"about": "log₁₀ of rates in s⁻¹ over one saddle at one site, by harmonic transition-state theory. Each takes its method's energies, and r²SCAN+rVV10's quantum vibrations of the atoms that the zero-point terms cover, with those under 50 cm⁻¹ raised to that. The spread is that of the methods with dispersion. It isn't the whole error, since tunnelling, other paths, anharmonic motion and the other atoms' entropy are left out. None is given where a barrier is too low for the theory, or from a molecule that the method binds by under 3kT. They haven't been checked against measurements, and aren't rates of growth or etching.", "tables": [{"of": "From the gas over saddle 2. It's for a free site and an ideal gas at 1 Torr, and holds while adsorbed molecules mostly desorb again. None is given where they would mostly fill the site.", "rates": [{"celsius": 100, "log10_per_second": {"r²SCAN+rVV10": -7.1, "CCSD(T) on a cluster": -9.0, "HSE06-D3(BJ)": -6.1, "rev-vdW-DF2": -6.6, "RPBE": -14.9, "ωB97M-V": -7.8}, "spread_in_decades": 2.9}, {"celsius": 200, "log10_per_second": {"r²SCAN+rVV10": -5.3, "CCSD(T) on a cluster": -6.8, "HSE06-D3(BJ)": -4.5, "rev-vdW-DF2": -4.9, "RPBE": -11.5, "ωB97M-V": -5.9}, "spread_in_decades": 2.3}, {"celsius": 300, "log10_per_second": {"r²SCAN+rVV10": -4.1, "CCSD(T) on a cluster": -5.3, "HSE06-D3(BJ)": -3.4, "rev-vdW-DF2": -3.8, "RPBE": -9.2, "ωB97M-V": -4.6}, "spread_in_decades": 1.9}, {"celsius": 400, "log10_per_second": {"r²SCAN+rVV10": -3.2, "CCSD(T) on a cluster": -4.3, "HSE06-D3(BJ)": -2.7, "rev-vdW-DF2": -3.0, "RPBE": -7.6, "ωB97M-V": -3.6}, "spread_in_decades": 1.6}]}, {"of": "From intermediate 1 over saddle 2. In CCSD(T) on a cluster another saddle or minimum gives a larger rise, so there the step is probably slower.", "rates": [{"celsius": 100, "log10_per_second": {"r²SCAN+rVV10": -1.8, "CCSD(T) on a cluster": -1.4, "HSE06-D3(BJ)": -2.0, "rev-vdW-DF2": -1.1, "RPBE": null, "ωB97M-V": -0.9}, "spread_in_decades": 1.1}, {"celsius": 200, "log10_per_second": {"r²SCAN+rVV10": 1.1, "CCSD(T) on a cluster": 1.5, "HSE06-D3(BJ)": 1.0, "rev-vdW-DF2": 1.7, "RPBE": null, "ωB97M-V": 1.8}, "spread_in_decades": 0.8}, {"celsius": 300, "log10_per_second": {"r²SCAN+rVV10": 3.1, "CCSD(T) on a cluster": 3.4, "HSE06-D3(BJ)": 3.0, "rev-vdW-DF2": 3.6, "RPBE": null, "ωB97M-V": 3.7}, "spread_in_decades": 0.7}, {"celsius": 400, "log10_per_second": {"r²SCAN+rVV10": 4.5, "CCSD(T) on a cluster": 4.7, "HSE06-D3(BJ)": 4.4, "rev-vdW-DF2": 4.9, "RPBE": null, "ωB97M-V": 4.9}, "spread_in_decades": 0.5}]}, {"of": "Backwards from the path's end over saddle 2. The molecule can desorb instead, so this doesn't rank gases by how readily they react.", "rates": [{"celsius": 100, "log10_per_second": {"r²SCAN+rVV10": 1.9, "CCSD(T) on a cluster": 1.6, "HSE06-D3(BJ)": 1.1, "rev-vdW-DF2": 2.4, "RPBE": null, "ωB97M-V": 2.5}, "spread_in_decades": 1.4}, {"celsius": 200, "log10_per_second": {"r²SCAN+rVV10": 3.9, "CCSD(T) on a cluster": 3.6, "HSE06-D3(BJ)": 3.3, "rev-vdW-DF2": 4.2, "RPBE": null, "ωB97M-V": 4.4}, "spread_in_decades": 1.1}, {"celsius": 300, "log10_per_second": {"r²SCAN+rVV10": 5.2, "CCSD(T) on a cluster": 4.9, "HSE06-D3(BJ)": 4.7, "rev-vdW-DF2": 5.5, "RPBE": null, "ωB97M-V": 5.6}, "spread_in_decades": 0.9}, {"celsius": 400, "log10_per_second": {"r²SCAN+rVV10": 6.1, "CCSD(T) on a cluster": 5.9, "HSE06-D3(BJ)": 5.6, "rev-vdW-DF2": 6.3, "RPBE": null, "ωB97M-V": 6.4}, "spread_in_decades": 0.8}]}]}, "notes": ["Where two minima follow each other on the path, the saddle between them wasn't located. They can differ in conformation or in bonding."], "states": {"about": "All of these are r²SCAN+rVV10's, unless a key names another method. An atom's number is its place in the cell, and a bonded neighbour is any atom within about 1.3 times the sum of the covalent radii, which at a saddle can be a mere contact. Energies count from the surface before the step, with any arriving gas far away. An imaginary wavenumber is from DFT's curvature along a direction that the optimiser's model gave, so its size is a lower limit. Stiff vibrations are the harmonic ones above 1300 cm⁻¹, of the atoms around the reacting bonds alone. A slab's gap and edges are those of the whole thin slab at its k-points, surface states and underside included, so they aren't the material's own. Where a molecule has no bound empty level, its LUMO is a state of its box. The dipole is the whole cell's, and is positive where its positive end is on top.", "in_order": [{"state": "the surface before the step", "is": "a minimum", "lengths_Å": {"Si79–N103": 1.73}, "stiff_vibrations_per_cm": [1598, 3452, 3558], "bonded_neighbours_Å": {"Si79": "N103 1.73, N67 1.73, N65 1.73, N69 1.74", "N103": "H115 1.01, H113 1.02, Si79 1.73"}, "bader_charges_e": {"Si79": 3.21, "N103": -1.57}, "gap_eV": {"r²SCAN+rVV10": 4.13, "HSE06-D3(BJ)": 4.72}, "band_edges_from_the_vacuum_eV": {"r²SCAN+rVV10": {"highest_filled": -4.83, "lowest_empty": -0.71}, "HSE06-D3(BJ)": {"highest_filled": -5.48, "lowest_empty": -0.76}}, "dipole_e_Å": 0.65}, {"state": "the arriving gas", "is": "a molecule of H₂S", "lengths_Å": {"S121–H122": 1.34}, "stiff_vibrations_per_cm": [2703, 2716], "bonded_neighbours_Å": {"S121": "H123 1.34, H122 1.34", "H122": "S121 1.34"}, "bader_charges_e": {"S121": 0.05, "H122": -0.03}, "homo_lumo_gap_eV": {"r²SCAN+rVV10": 6.17, "HSE06-D3(BJ)": 6.44}}, {"state": "the adsorbed complex", "is": "a minimum off the path, the lowest that was found with the gas whole, which may lie at another site", "energy_eV": -0.44, "lengths_Å": {"S121–H122": 1.35, "H123–N75": 1.99, "S121–H102": 2.57}, "stiff_vibrations_per_cm": [1600, 2341, 2626, 3453, 3552], "bonded_neighbours_Å": {"N75": "H99 1.02, Si57 1.73, Si51 1.73", "H102": "N78 1.01", "S121": "H122 1.35, H123 1.37", "H122": "S121 1.35", "H123": "S121 1.37"}, "bader_charges_e": {"N75": -2.0, "H102": 0.4, "S121": -0.17, "H122": 0.02, "H123": 0.11, "sum over the atoms from the gas": -0.04}, "gap_eV": {"r²SCAN+rVV10": 4.23, "HSE06-D3(BJ)": 4.87}, "dipole_e_Å": 0.43}, {"state": "the path's start", "is": "a minimum", "energy_eV": -0.38, "lengths_Å": {"H122–N103": 2.33, "Si79–S121": 4.73, "S121–H122": 1.36, "Si79–N103": 1.74}}, {"state": "saddle 1", "is": "a saddle", "energy_eV": -0.28, "lengths_Å": {"H122–N103": 1.42, "Si79–S121": 4.15, "S121–H122": 1.57, "Si79–N103": 1.77}, "angles_deg": {"S121–H122–N103": 173, "Si79–N103–H122": 116, "H122–S121–Si79": 19, "N103–Si79–S121": 39}, "imaginary_wavenumber_per_cm": 612, "stiff_vibrations_per_cm": [1411, 1572, 2673, 3141, 3548], "bonded_neighbours_Å": {"Si79": "N65 1.72, N67 1.72, N69 1.73, N103 1.77", "N103": "H115 1.01, H113 1.03, Si79 1.77", "S121": "H123 1.34, H122 1.57", "H122": "S121 1.57"}, "bader_charges_e": {"Si79": 3.21, "N103": -1.52, "S121": -0.42, "H122": 0.34}, "gap_eV": {"r²SCAN+rVV10": 4.07, "HSE06-D3(BJ)": 4.71}, "dipole_e_Å": 0.37}, {"state": "intermediate 1", "is": "a minimum", "energy_eV": -0.51, "lengths_Å": {"H122–N103": 1.09, "Si79–S121": 4.15, "S121–H122": 2.03, "Si79–N103": 1.83}, "stiff_vibrations_per_cm": [1453, 1574, 1637, 2337, 2684, 2761, 3534], "bonded_neighbours_Å": {"Si79": "N65 1.70, N67 1.71, N69 1.72, N103 1.83", "N103": "H115 1.01, H113 1.06, H122 1.09, Si79 1.83", "S121": "H123 1.34", "H122": "N103 1.09"}, "bader_charges_e": {"Si79": 3.21, "N103": -1.48, "S121": -0.65, "H122": 0.47}, "gap_eV": {"r²SCAN+rVV10": 3.72, "HSE06-D3(BJ)": 4.14}, "dipole_e_Å": 0.42}, {"state": "intermediate 2", "is": "a minimum", "energy_eV": -0.43, "lengths_Å": {"H122–N103": 1.09, "Si79–S121": 4.02, "S121–H122": 2.01, "Si79–N103": 1.84}}, {"state": "saddle 2", "is": "a saddle", "energy_eV": 0.47, "lengths_Å": {"H122–N103": 1.01, "Si79–S121": 2.83, "S121–H122": 2.78, "Si79–N103": 1.94}, "angles_deg": {"S121–H122–N103": 93, "Si79–N103–H122": 112, "H122–S121–Si79": 53, "N103–Si79–S121": 75}, "imaginary_wavenumber_per_cm": 127, "stiff_vibrations_per_cm": [1316, 1602, 1643, 2602, 3172, 3380, 3534], "bonded_neighbours_Å": {"Si79": "N67 1.73, N69 1.73, N65 1.74, N103 1.94", "N103": "H122 1.01, H115 1.02, H113 1.03, Si79 1.94", "S121": "H123 1.35", "H122": "N103 1.01"}, "bader_charges_e": {"Si79": 3.11, "N103": -1.32, "S121": -0.59, "H122": 0.42}, "gap_eV": {"r²SCAN+rVV10": 3.98, "HSE06-D3(BJ)": 4.62}, "dipole_e_Å": 0.56}, {"state": "intermediate 3", "is": "a minimum", "energy_eV": 0.17, "lengths_Å": {"H122–N103": 1.01, "Si79–S121": 2.25, "S121–H122": 3.01, "Si79–N103": 2.13}}, {"state": "the path's end", "is": "a minimum", "energy_eV": -0.2, "lengths_Å": {"H122–N103": 1.01, "Si79–S121": 2.17, "S121–H122": 4.23, "Si79–N103": 3.67}, "stiff_vibrations_per_cm": [1659, 1679, 2401, 3399, 3524, 3576], "bonded_neighbours_Å": {"Si79": "N65 1.72, N69 1.72, N67 1.73, S121 2.17", "N103": "H122 1.01, H113 1.02, H115 1.02", "S121": "H123 1.37, Si79 2.17", "H122": "N103 1.01"}, "bader_charges_e": {"Si79": 3.12, "N103": -1.1, "S121": -0.83, "H122": 0.37}, "gap_eV": {"r²SCAN+rVV10": 4.28, "HSE06-D3(BJ)": 4.91}, "dipole_e_Å": 0.43}, {"state": "the surface after the step", "is": "a minimum", "lengths_Å": {"Si79–S121": 2.19}, "stiff_vibrations_per_cm": [2665], "bonded_neighbours_Å": {"Si79": "N65 1.71, N69 1.71, N67 1.72, S121 2.19", "S121": "H123 1.35, Si79 2.19"}, "bader_charges_e": {"Si79": 3.12, "S121": -0.68}, "gap_eV": {"r²SCAN+rVV10": 4.19, "HSE06-D3(BJ)": 4.82}, "band_edges_from_the_vacuum_eV": {"r²SCAN+rVV10": {"highest_filled": -5.05, "lowest_empty": -0.86}, "HSE06-D3(BJ)": {"highest_filled": -5.69, "lowest_empty": -0.87}}, "dipole_e_Å": 0.48}, {"state": "the leaving gas", "is": "a molecule of NH₃", "lengths_Å": {"H122–N103": 1.01}, "stiff_vibrations_per_cm": [1668, 1670, 3474, 3591, 3593], "bonded_neighbours_Å": {"N103": "H115 1.01, H113 1.01, H122 1.01", "H122": "N103 1.01"}, "bader_charges_e": {"N103": -1.05, "H122": 0.35}, "homo_lumo_gap_eV": {"r²SCAN+rVV10": 6.23, "HSE06-D3(BJ)": 6.76}}]}, "structures": {"about": "Positions in Å of the reacting groups and the atoms that hold them, with the vacuum along +z. The slab is periodic in its plane, so two bonded atoms may be printed a cell apart. The minima and saddles are r²SCAN+rVV10's.", "the path's start": "N65 0.25 8.02 12.15; N67 2.96 8.85 12.37; N69 0.78 10.76 12.37; Si79 1.33 9.18 12.84; N103 1.26 8.92 14.56; H113 0.37 9.26 14.91; H115 1.99 9.41 15.07; S121 0.41 5.55 15.73; H122 0.53 6.82 15.26; H123 1.58 5.21 15.16", "saddle 1": "N65 0.27 8.04 12.12; N67 2.97 8.86 12.39; N69 0.79 10.77 12.38; Si79 1.34 9.19 12.80; N103 1.17 8.94 14.55; H113 0.38 9.53 14.87; H115 2.00 9.15 15.09; S121 0.09 6.34 15.55; H122 0.69 7.67 14.96; H123 0.96 5.53 14.94", "saddle 2": "N65 0.30 8.07 12.10; N67 2.95 8.84 12.33; N69 0.72 10.76 12.28; Si79 1.35 9.25 12.84; N103 1.95 10.09 14.48; H113 1.15 10.60 14.88; H115 2.67 10.77 14.21; S121 0.13 7.75 14.91; H122 2.33 9.42 15.14; H123 0.37 8.06 16.20", "the path's end": "N65 0.25 8.02 12.11; N67 2.95 8.84 12.39; N69 0.78 10.75 12.40; Si79 1.31 9.16 12.82; N103 3.12 11.24 15.25; H113 2.23 11.71 15.11; H115 3.59 11.17 14.36; S121 1.00 8.70 14.91; H122 3.68 11.83 15.85; H123 1.98 9.53 15.37"}, "run_times": ["search for the step's paths with the learned potential PET-MAD and D3(BJ) (123 atoms): 5,114 s on 16 vCPUs (AMD EPYC).", "first guesses at the step's saddles with the learned potential PET-MAD and D3(BJ) (123 atoms): 536 s on 16 vCPUs (AMD EPYC).", "searches for saddles and their ends with a learned potential, and not DFT, 3 runs (123 atoms): 15 to 186 s each on one shared H100.", "turning groups about their bonds, with no energies: 1 s on 4 vCPUs (AMD EPYC).", "relaxations with a learned potential, and not DFT, 2 runs (119 to 123 atoms): 33 to 41 s each on one shared H100.", "checks of the proposed structures with the learned potential PET-MAD and D3(BJ), 2 runs (123 atoms): 41 to 394 s each on 8 vCPUs (AMD EPYC, Intel Xeon).", "r²SCAN+rVV10 relaxation in our DFT code, with the learned potential PET-MAD choosing the steps, 10 runs (119 to 123 atoms): 35 to 91 s each on 16 vCPUs (AMD EPYC, Intel Xeon).", "r²SCAN+rVV10 single point in our DFT code, with a search for lower electronic states, 17 runs (119 to 123 atoms): 31 to 121 s each on 16 vCPUs (AMD EPYC, Intel Xeon).", "r²SCAN+rVV10 relaxation of a molecule in our DFT code, with the learned potential PET-MAD choosing the steps, 2 runs (3 to 4 atoms): 27 to 35 s each on 8 vCPUs (AMD EPYC, Intel Xeon).", "r²SCAN+rVV10 single point of a molecule in our DFT code, with a search for lower electronic states, 2 runs (3 to 4 atoms): 26 to 29 s each on 8 vCPUs (AMD EPYC, Intel Xeon).", "r²SCAN+rVV10 search for saddles and their ends in our DFT code, with the learned potential PET-MAD choosing the steps, 2 runs (123 atoms): 285 to 726 s each on 16 vCPUs (AMD EPYC, Intel Xeon).", "search for the lowest product with the learned potential PET-MAD and D3(BJ) (123 atoms): 749 s on 16 vCPUs (AMD EPYC).", "rev-vdW-DF2 single point in our DFT code, with a search for lower electronic states, 2 runs (119 to 120 atoms): 55 to 56 s each on 16 vCPUs (AMD EPYC, Intel Xeon).", "RPBE single point in our DFT code, with a search for lower electronic states, 2 runs (119 to 120 atoms): 22 to 36 s each on 16 vCPUs (AMD EPYC, Intel Xeon).", "HSE06-D3(BJ) single point in our DFT code, with a search for lower electronic states, 2 runs (119 to 120 atoms): 12 s each on one H100.", "ωB97M-V single point in our DFT code, with a search for lower electronic states, 2 runs (119 to 120 atoms): 19 to 28 s each on one H100.", "rev-vdW-DF2 single point of a molecule in our DFT code, with a search for lower electronic states, 2 runs (3 to 4 atoms): 16 to 40 s each on 8 vCPUs (AMD EPYC, Intel Xeon).", "RPBE single point of a molecule in our DFT code, with a search for lower electronic states, 2 runs (3 to 4 atoms): 7 to 26 s each on 8 vCPUs (AMD EPYC, Intel Xeon).", "HSE06-D3(BJ) single point of a molecule in our DFT code, with a search for lower electronic states, 2 runs (3 to 4 atoms): 14 to 44 s each on 8 vCPUs (AMD EPYC, Intel Xeon).", "ωB97M-V single point of a molecule in our DFT code, with a search for lower electronic states, 2 runs (3 to 4 atoms): 43 to 88 s each on 8 vCPUs (AMD EPYC, Intel Xeon).", "rev-vdW-DF2 single points on 6 structures in our DFT code, with a search for lower electronic states (123 atoms): 174 s on 16 vCPUs (AMD EPYC).", "RPBE single points on 6 structures in our DFT code, with a search for lower electronic states (123 atoms): 629 s on 16 vCPUs (Intel Xeon).", "HSE06-D3(BJ) single points on 6 structures in our DFT code, with a search for lower electronic states (123 atoms): 70 s on one H100.", "ωB97M-V single points on 6 structures in our DFT code, with a search for lower electronic states (123 atoms): 212 s on one H100.", "r²SCAN+rVV10 force constants by finite differences in our DFT code, 7 runs (119 to 123 atoms): 200 to 616 s each on 16 vCPUs (AMD EPYC, Intel Xeon).", "r²SCAN+rVV10 force constants by finite differences in our DFT code, 2 runs (3 to 4 atoms): 69 to 85 s each on 8 vCPUs (AMD EPYC, Intel Xeon).", "single points of a molecule or a capped cluster in HSE06-D3(BJ), ωB97M-V, r²SCAN+rVV10, in a triple-zeta basis, in our DFT code, 9 runs (3 to 16 atoms): 5 to 29 s each on 8 vCPUs (AMD EPYC, Intel Xeon).", "CCSD(T) of a molecule or a capped cluster in a triple-zeta basis, with MP2 in a quadruple-zeta one, in our DFT code, 4 runs (3 to 13 atoms): 5 to 58 s each on 8 vCPUs (AMD EPYC).", "CCSD(T) of a molecule or a capped cluster in a triple-zeta basis, with MP2 in a quadruple-zeta one, in our DFT code, 5 runs (16 atoms): 41 to 125 s each on 16 vCPUs (AMD EPYC, Intel Xeon)."]}